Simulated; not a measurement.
{"formula": "SnWO4", "space_group": "P2/c", "property": "electric field gradients and quadrupole couplings", "method": {"name": "r²SCAN", "program": "dft", "known_error": "In our tests on 74 crystals, 83 quadrupole couplings of various elements lay typically 10% from the measured ones, and within 25% four times in five, though small ones can be far off."}, "notes": ["The gradients are for atoms at rest. Vzz is the tensor's principal value of largest size. A coupling is the size of eQVzz/h, for the isotope's tabulated quadrupole moment Q (Stone, IAEA, INDC(NDS)-0833, 2021). A site's number counts its element's sites in the structure's order.", "Spin–orbit coupling is left out, which can move the gradients at and beside Sn and W. In our tests it moved some heavy elements' by next to nothing, and Bi's in Bi₂Se₃ by over half.", "We haven't compared a gradient at W with measurement, so the known error doesn't cover it.", "The remaining notes are on the crystal's structure and ground state.", "The gap in r²SCAN is typically 20 to 30% too narrow, by our tests."], "caution": "Some of these results are doubtful; see the notes after them.", "values": {"sites": {"Sn": {"Vzz_1e21_V_per_m2": -13.7, "asymmetry": 0.57}, "W": {"Vzz_1e21_V_per_m2": 16.5, "asymmetry": 0.47}, "O1": {"Vzz_1e21_V_per_m2": 3.08, "asymmetry": 0.44, "Vzz_axis": "at 73° to its shortest bond (to W)", "isotope": "17O", "quadrupole_coupling_size_MHz": 1.91, "highest_NQR_line_MHz": 0.552}, "O2": {"Vzz_1e21_V_per_m2": -5.09, "asymmetry": 0.82, "Vzz_axis": "at 77° to its shortest bond (to W)", "isotope": "17O", "quadrupole_coupling_size_MHz": 3.15, "highest_NQR_line_MHz": 0.858}}}, "structure": {"cell": {"a": 4.994, "b": 7.529, "c": 5.012, "beta": 84.58}, "sites": [["Sn", "2e", 0, 0.2174, 0.25], ["W", "2f", 0.5, 0.6405, 0.25], ["O", "4g", 0.2674, 0.2129, 0.6279], ["O", "4g", 0.2877, 0.4169, 0.0812]], "relaxed_in": "r²SCAN", "starting_structure": "a calculated one from the Open Quantum Materials Database"}, "ground_state": {"method": "r²SCAN", "program": "dft", "energy_above_hull_meV_per_atom": 47, "magnetic_order": "none"}, "notes_on_the_results": {"notes": ["By Löwdin's projections, O1's p orbital along the axis of Vzz holds 1.56 electrons, and the two across it 1.61 each on average; O2's p orbital along the axis of Vzz holds 1.76 electrons, and the two across it 1.62 each on average. These counts move charge from anions to cations, so they compare only between sites with like neighbours, and to about 0.03 electron. In our tests an imbalance of under 0.2 electron followed the gradient poorly.", "Where the asymmetry is near 1, Vzz's sign and axis say little.", "The remaining notes are on the crystal's structure and ground state.", "The crystal's relaxation moved far from the starting structure.", "Another structure of this formula, a measured one (COD 9007595) in space group Pnna, lies 45 meV per atom below the crystal."]}, "run_times": {"this_property": ["r²SCAN single point with electric field gradients (12 atoms, 224 k-points): 19 s on 4 vCPUs (AMD EPYC).", "r²SCAN single point (12 atoms, 224 k-points): 28 s on 4 vCPUs (AMD EPYC).", "Together these used 3.1 vCPU-minutes."]}}